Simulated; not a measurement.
{"formula": "Ba3Fe(BO3)3", "space_group": "R-3", "property": "band gap", "method": {"name": "HSE06, without phonons or spin–orbit coupling", "program": "dft", "known_error": "In our tests on 44 magnetic insulators of 3d metals, HSE06 missed the measured gap, mostly an edge of absorption, by 0.7 eV on average, and was usually too wide."}, "notes": ["Excitations within a partly filled d shell can absorb light far below this gap.", "Coordinates of k are in the reciprocal axes of the conventional cell.", "The remaining notes are on the crystal's structure and ground state.", "r²SCAN+U can choose the wrong magnetic order, or give one to a crystal that really has none."], "structure": {"cell": {"a": 12.65, "c": 9.223}, "sites": [["Ba", "18f", 0.0389, 0.4717, 0.3036], ["Fe", "3a", 0, 0, 0], ["Fe", "3b", 0, 0, 0.5], ["B", "18f", 0.0535, 0.1794, 0.2331], ["O", "18f", 0.0134, 0.2572, 0.1898], ["O", "18f", 0.0288, 0.8869, 0.1372], ["O", "18f", 0.0477, 0.1515, 0.3797]], "relaxed_in": "r²SCAN+U (U = 2.5 eV on Fe)", "starting_structure": "a guess, made by putting other elements into another crystal's structure, and relaxing or resizing it with learned potentials"}, "values": {"band_gap_eV": 3.72, "gap_type": "direct", "valence_top_at": "zone-boundary point k = (0.5, 0, 0.5)", "conduction_bottom_at": "zone-boundary point k = (0.5, 0, 0.5)", "least_direct_gap_eV": 3.72, "sizes_of_the_largest_moments_within_atomic_spheres_μB": {"Fe": 4.14}}, "ground_state": {"method": "r²SCAN+U", "program": "dft", "energy_above_hull_meV_per_atom": 0, "band_gap_eV": 2.6, "magnetic_order": "ferrimagnetic"}, "notes_on_the_results": {"notes": ["Both edges belong to the spin of the negative moments.", "The remaining notes are on the crystal's structure and ground state.", "Its opposed Fe moments are equal, as in an antiferromagnet, and it counts as ferrimagnetic only because no symmetry relates their sites."]}, "run_times": {"this_property": ["HSE06 single point with band energies (32 atoms, 3×3×3 k-mesh, bands at 4 k-points, spin-polarised): 1.9 min on 16 vCPUs (AMD EPYC)."]}}